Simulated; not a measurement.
{"material": "monolayer WSe₂ on Ni(110)", "family": "contacts to monolayer semiconductors", "design": {"channel": "WSe2", "contact": "Ni", "face": "(110)"}, "method": "r²SCAN+rVV10 with PAW at 420 eV and 0.1 eV of Gaussian smearing relaxes one sheet on a slab at least 6.5 Å thick, from a structure that the learned potential PET-MAD has chosen and relaxed. A metal's values are the mean of two thicknesses. The free sheet's band edges are HSE06's, with spin–orbit shifts from r²SCAN in VASP.", "check_against_measurements": {"summary": "Against published spectra of 18 monolayers on clean conductors (such as those of Bruix et al.), hole barriers were 0.20 eV off (root mean square, and 0.64 at worst), and the change from one channel to another 0.13 eV off, while three monolayer transistors' electron barriers (Xing et al. and Liu et al.) were 0.16 to 0.63 eV under the calculated ones. The change from one contact to another is much less sure: in those spectra it was 0.23 eV off, no better than predicting no change (0.20), and in devices, mostly of thicker flakes that were calculated as one sheet, it was 0.34 eV off against 0.42, a gain that rests on one laboratory's series, with only 5 of 14 large calculated changes measured at half their size or more. One more measured contact gave no result, as its relaxation didn't settle. A later comparison, with one spectrum each of MoSSe, WSSe, PtTe₂, phosphorene, arsenene and PbI₂ (such as that of Sakano et al.), was worse: their hole barriers were 0.38 eV off (0.73 for phosphorene), and a change of channel 0.41 eV, against 0.73 for predicting none. Beyond those, only the dichalcogenides of Mo and W, PtSe₂, InSe and GaSe were compared. The other properties, the metallic compounds and most of the other contacts weren't.", "properties": {"electron barrier": {"bar": "missed, with an error of 0.23 eV in a change of contact in spectra, against 0.20 for predicting no change, though it met the bar in devices and, over all the spectra, for a change of channel", "least_change_taken_as_resolved": "0.45 eV"}, "hole barrier": {"bar": "missed, with an error of 0.23 eV in a change of contact in spectra, against 0.20 for predicting no change, though it met the bar in devices and, over all the spectra, for a change of channel", "least_change_taken_as_resolved": "0.45 eV"}}, "failed": {"a barrier's change between two contacts, against spectra": "an error in a change of 0.23 eV, against a bar of 0.40 and 0.20 for predicting no change, though it beat that against devices"}}, "no_result": "The electrons did not reach self-consistency.", "run_times": ["starting structure from the learned potential PET-MAD, 2 runs (97 to 107 atoms): 73 to 86 s each on 16 vCPUs (Intel Xeon).", "r²SCAN+rVV10 relaxation in our DFT code, 2 runs (97 to 107 atoms): 1,385 to 1,506 s each on 60 vCPUs (AMD EPYC).", "r²SCAN+rVV10 single point in our DFT code, 2 runs (97 to 107 atoms): 2,024 to 2,861 s each on 60 vCPUs (AMD EPYC).", "r²SCAN+rVV10 single points on the whole and its two parts in our DFT code (97 atoms): 5,757 s on 60 vCPUs (AMD EPYC).", "r²SCAN+rVV10 single points on the whole and its two parts in our DFT code, with no result: 2,673 s on 60 vCPUs (AMD EPYC)."]}